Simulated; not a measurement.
{"material": "amorphous Ti₀.₆P₀.₄O₂.₂ on 4H-SiC", "family": "amorphous insulators on GaN and silicon carbide", "design": {"channel": "4H-SiC", "host": "Ti", "guest": "P", "share": 0.4, "nitrogen": 0}, "what": "one cell of amorphous Ti₀.₆P₀.₄O₂.₂", "formula": "Ti21O77P14", "method": "Quenched from the melt with the learned potential PET-MAD, which also gave the vibrations, and relaxed with its cell in r²SCAN (our DFT code). The gap with vibrations is from one snapshot, so its difference from the gap at rest is noisy. A gap is at Γ. It passes over one filled level for every 20 anions, and up to as many empty ones that are spread over fewer than ten atoms. The optical permittivity is from r²SCAN in VASP.", "check_against_measurements": {"summary": "Barriers for holes were compared with 18 photoemission values from three groups, mostly of simple oxides on GaN. A change of insulator within one group's values was 0.63 eV off, against 1.03 eV for predicting no change, but among the metal oxides alone it was hardly better than predicting no change. Barriers for electrons failed the same check (1.6 eV off, no better than no change), and oxynitrides, the interface's own dipole and the other properties are unchecked.", "properties": {"barrier for holes": {"bar": "missed, with an error in a change of 0.63 eV, where 0.5 was allowed and predicting no change gives 1.03", "least_change_taken_as_resolved": "0.65 eV"}}, "failed": {"barrier for electrons": "an error in a change of 1.63 eV, against a bar of 0.50 and 1.60 for predicting no change"}}, "known_limit": "Against 12 measured cases on GaN and SiC, ten of this method's conduction edges were within about 0.8 eV, as often high as low. MgO's was about 3 eV too low, and that of an oxide of Al and Ti 1.5 eV too high. So a change in the barrier for electrons between insulators was no better than predicting none.", "caveats": ["By our own rule, a cell is partly crystallised if its cations' strongest Bragg peak is over half a perfect crystal's. Glassy ones have 0.15 to 0.4 of it, and some lie between.", "The hybrid's gaps of these glasses can miss those of real films by about 2 eV either way. Silica's is 9.9 eV against a measured 8.9 (Afanas'ev and Stesmans, 2000), and MgO's barriers on GaN are 2.3 eV for holes and 0.1 for electrons, against a measured 1.2 and 2.8 (Supardan and colleagues, 2019)."], "quench_ps": 14.4, "partly_crystallised": false, "density_g_cm3": 2.479, "optical_permittivity_zz": 3.132, "gap_ev": {"r2scan": 3.72, "hse06": 4.981, "dielectric_dependent_pbe0": 6.46, "dielectric_dependent_pbe0_with_vibrations": 5.997}, "cations": {"P": {"anions_around": 4.0, "median_bond_angstrom": 1.533}, "Ti": {"anions_around": 5.238, "median_bond_angstrom": 1.924}}, "largest_force_left_ev_angstrom": 0.038, "structure_from_learned_potential": {"lattice_angstrom": [[12.001, 0.0, 0.0], [0.0, 12.001, 0.0], [0.0, 0.0, 12.001]], "sites_fractional": [["O", 0.9146, 0.1841, 0.9405], ["O", 0.3625, 0.8571, 0.2108], ["O", 0.3628, 0.2261, 0.6307], ["Ti", 0.9055, 0.1837, 0.5959], ["O", 0.9543, 0.8152, 0.9647], ["Ti", 0.686, 0.9752, 0.3224], ["Ti", 0.15, 0.2976, 0.1625], ["O", 0.6481, 0.8879, 0.4497], ["O", 0.1138, 0.5686, 0.6669], ["O", 0.3324, 0.388, 0.9057], ["O", 0.1967, 0.4194, 0.0628], ["O", 0.7548, 0.1504, 0.5342], ["O", 0.6164, 0.2008, 0.8697], ["O", 0.7207, 0.5043, 0.5897], ["O", 0.309, 0.6637, 0.5512], ["Ti", 0.2651, 0.5661, 0.6696], ["P", 0.1293, 0.1323, 0.7409], ["O", 0.7796, 0.5814, 0.9068], ["O", 0.2374, 0.8626, 0.5871], ["Ti", 0.3327, 0.2961, 0.7682], ["O", 0.32, 0.0673, 0.2697], ["P", 0.6824, 0.2067, 0.4464], ["P", 0.3126, 0.0908, 0.1419], ["Ti", 0.4017, 0.9522, 0.3401], ["O", 0.7005, 0.7054, 0.5301], ["O", 0.2103, 0.0358, 0.6914], ["O", 0.893, 0.1586, 0.2608], ["O", 0.1566, 0.4918, 0.871], ["Ti", 0.9244, 0.1869, 0.1037], ["O", 0.949, 0.4681, 0.9465], ["O", 0.7557, 0.5307, 0.3668], ["O", 0.0869, 0.1639, 0.1615], ["P", 0.2678, 0.7696, 0.4939], ["O", 0.8469, 0.1803, 0.7442], ["O", 0.5359, 0.9579, 0.2747], ["O", 0.9694, 0.668, 0.8263], ["Ti", 0.0736, 0.9958, 0.154], ["O", 0.1568, 0.768, 0.9502], ["P", 0.9315, 0.0727, 0.3474], ["O", 0.8541, 0.5316, 0.1544], ["O", 0.965, 0.1293, 0.4553], ["P", 0.7786, 0.6169, 0.6012], ["O", 0.7018, 0.7234, 0.2414], ["O", 0.9465, 0.4123, 0.3729], ["O", 0.2904, 0.2163, 0.1287], ["Ti", 0.0243, 0.6683, 0.4633], ["Ti", 0.6814, 0.9215, 0.8123], ["P", 0.0658, 0.4488, 0.3446], ["P", 0.7038, 0.8019, 0.1385], ["O", 0.2902, 0.866, 0.7923], ["O", 0.0779, 0.8389, 0.1288], ["O", 0.8883, 0.3276, 0.5686], ["Ti", 0.9407, 0.8687, 0.6649], ["O", 0.2021, 0.2228, 0.7952], ["Ti", 0.815, 0.6207, 0.2746], ["Ti", 0.4491, 0.8896, 0.1011], ["O", 0.5496, 0.1059, 0.6912], ["O", 0.4203, 0.0485, 0.0855], ["O", 0.8359, 0.9896, 0.3665], ["O", 0.066, 0.5187, 0.2366], ["O", 0.4205, 0.0349, 0.4735], ["O", 0.3011, 0.5853, 0.9862], ["O", 0.3932, 0.81, 0.9846], ["O", 0.3205, 0.6483, 0.7783], ["Ti", 0.2977, 0.7303, 0.9064], ["P", 0.0535, 0.7659, 0.0269], ["O", 0.3178, 0.4275, 0.6877], ["O", 0.7627, 0.0412, 0.8878], ["O", 0.7296, 0.3187, 0.4098], ["O", 0.0637, 0.076, 0.8329], ["O", 0.6449, 0.8735, 0.6594], ["O", 0.7699, 0.2156, 0.0796], ["O", 0.5646, 0.2318, 0.4919], ["P", 0.7042, 0.8368, 0.5524], ["O", 0.7374, 0.918, 0.1843], ["Ti", 0.4642, 0.1423, 0.5663], ["O", 0.6819, 0.7961, 0.8791], ["O", 0.785, 0.7525, 0.0558], ["O", 0.0888, 0.8685, 0.7361], ["O", 0.1068, 0.5229, 0.4395], ["O", 0.0322, 0.0032, 0.3038], ["O", 0.9336, 0.6886, 0.3456], ["O", 0.8897, 0.4674, 0.7606], ["Ti", 0.9856, 0.4993, 0.1024], ["O", 0.9992, 0.3375, 0.1173], ["O", 0.0658, 0.1887, 0.6486], ["Ti", 0.9014, 0.0625, 0.818], ["O", 0.2189, 0.0185, 0.0919], ["Ti", 0.7622, 0.2145, 0.9328], ["O", 0.8492, 0.8799, 0.7917], ["O", 0.6652, 0.1279, 0.346], ["O", 0.5859, 0.8132, 0.0924], ["O", 0.8247, 0.8696, 0.5557], ["O", 0.8896, 0.5872, 0.5375], ["Ti", 0.0282, 0.5423, 0.7917], ["P", 0.8375, 0.4705, 0.879], ["Ti", 0.8306, 0.7342, 0.8933], ["P", 0.5314, 0.1212, 0.8194], ["O", 0.9397, 0.0178, 0.6616], ["P", 0.2059, 0.9025, 0.7088], ["O", 0.5476, 0.0007, 0.8626], ["O", 0.0069, 0.7686, 0.567], ["O", 0.0346, 0.6448, 0.0605], ["O", 0.1406, 0.3468, 0.3141], ["O", 0.1653, 0.7457, 0.4249], ["O", 0.9529, 0.031, 0.0809], ["P", 0.2502, 0.4713, 0.9574], ["O", 0.795, 0.6786, 0.7077], ["O", 0.4183, 0.1758, 0.8385], ["Ti", 0.821, 0.4295, 0.4739], ["O", 0.7621, 0.3726, 0.9025], ["O", 0.3603, 0.8234, 0.4282]]}, "structure_after_r2scan": {"lattice_angstrom": [[12.78, 0.233, 0.007], [0.233, 11.42, -0.128], [0.007, -0.128, 12.265]], "sites_fractional": [["O", 0.9039, 0.1793, 0.9458], ["O", 0.3971, 0.8322, 0.223], ["O", 0.3761, 0.2033, 0.6374], ["Ti", 0.9023, 0.1816, 0.5965], ["O", 0.9569, 0.8138, 0.9803], ["Ti", 0.6879, 0.9838, 0.3125], ["Ti", 0.1396, 0.2868, 0.1541], ["O", 0.6647, 0.915, 0.4538], ["O", 0.1078, 0.5612, 0.6716], ["O", 0.3158, 0.3754, 0.9033], ["O", 0.1865, 0.4022, 0.0573], ["O", 0.7548, 0.1568, 0.5396], ["O", 0.6116, 0.212, 0.893], ["O", 0.7505, 0.522, 0.586], ["O", 0.2926, 0.6398, 0.5432], ["Ti", 0.2498, 0.5557, 0.6671], ["P", 0.1153, 0.135, 0.7371], ["O", 0.7879, 0.5933, 0.8935], ["O", 0.2291, 0.8444, 0.5919], ["Ti", 0.3272, 0.281, 0.767], ["O", 0.3399, 0.056, 0.2977], ["P", 0.6835, 0.216, 0.4567], ["P", 0.3071, 0.0711, 0.1763], ["Ti", 0.4226, 0.9361, 0.3579], ["O", 0.7292, 0.7248, 0.5203], ["O", 0.1802, 0.0264, 0.6807], ["O", 0.9029, 0.1698, 0.2657], ["O", 0.1408, 0.4716, 0.8715], ["Ti", 0.9186, 0.1806, 0.1039], ["O", 0.9386, 0.4612, 0.9499], ["O", 0.7693, 0.5493, 0.3563], ["O", 0.0816, 0.1502, 0.1217], ["P", 0.261, 0.757, 0.4918], ["O", 0.8487, 0.1844, 0.7402], ["O", 0.5465, 0.9566, 0.2943], ["O", 0.9706, 0.6664, 0.8344], ["Ti", 0.0671, 0.9864, 0.1633], ["O", 0.1495, 0.7776, 0.9532], ["P", 0.9256, 0.0694, 0.344], ["O", 0.8549, 0.5577, 0.1479], ["O", 0.9483, 0.1135, 0.4589], ["P", 0.8087, 0.6347, 0.582], ["O", 0.7113, 0.7706, 0.2404], ["O", 0.9441, 0.405, 0.3624], ["O", 0.2738, 0.2002, 0.162], ["Ti", 0.0274, 0.6787, 0.4388], ["Ti", 0.6878, 0.9327, 0.8081], ["P", 0.0549, 0.4419, 0.3352], ["P", 0.6989, 0.8312, 0.127], ["O", 0.268, 0.8671, 0.795], ["O", 0.0757, 0.8232, 0.1373], ["O", 0.8903, 0.3307, 0.5577], ["Ti", 0.9412, 0.8568, 0.6635], ["O", 0.2017, 0.2122, 0.7831], ["Ti", 0.8167, 0.6488, 0.2691], ["Ti", 0.445, 0.8692, 0.099], ["O", 0.5679, 0.1215, 0.7066], ["O", 0.4005, 0.0318, 0.1017], ["O", 0.8375, 0.9823, 0.3403], ["O", 0.054, 0.5182, 0.233], ["O", 0.45, 0.0132, 0.4915], ["O", 0.273, 0.5791, 0.982], ["O", 0.3804, 0.7913, 0.986], ["O", 0.2985, 0.64, 0.7768], ["Ti", 0.2813, 0.7279, 0.9049], ["P", 0.0561, 0.7583, 0.0292], ["O", 0.306, 0.411, 0.685], ["O", 0.7617, 0.0522, 0.8817], ["O", 0.7222, 0.3349, 0.4233], ["O", 0.055, 0.0893, 0.8329], ["O", 0.666, 0.889, 0.6562], ["O", 0.7719, 0.2214, 0.0854], ["O", 0.5708, 0.2334, 0.5013], ["P", 0.7241, 0.8629, 0.5485], ["O", 0.7122, 0.9616, 0.1584], ["Ti", 0.4863, 0.1332, 0.578], ["O", 0.6995, 0.8003, 0.8687], ["O", 0.7818, 0.7774, 0.0519], ["O", 0.0829, 0.8457, 0.7322], ["O", 0.0947, 0.5182, 0.4291], ["O", 0.0295, 0.0017, 0.3066], ["O", 0.9344, 0.71, 0.3318], ["O", 0.8959, 0.4604, 0.762], ["Ti", 0.9753, 0.4985, 0.1008], ["O", 0.9908, 0.3355, 0.1221], ["O", 0.0535, 0.2019, 0.6526], ["Ti", 0.9019, 0.065, 0.8167], ["O", 0.2188, 0.9886, 0.1517], ["Ti", 0.757, 0.2172, 0.9433], ["O", 0.8632, 0.8876, 0.8004], ["O", 0.6744, 0.1403, 0.3503], ["O", 0.5873, 0.8183, 0.0837], ["O", 0.8348, 0.9005, 0.5554], ["O", 0.9049, 0.5917, 0.5112], ["Ti", 0.0258, 0.5339, 0.7905], ["P", 0.8412, 0.4715, 0.8752], ["Ti", 0.8427, 0.7493, 0.8996], ["P", 0.5396, 0.1312, 0.8308], ["O", 0.9507, 0.0145, 0.6689], ["P", 0.189, 0.8906, 0.7072], ["O", 0.5582, 0.0022, 0.8665], ["O", 0.0082, 0.7777, 0.5483], ["O", 0.0483, 0.6282, 0.0482], ["O", 0.126, 0.3327, 0.3042], ["O", 0.1671, 0.744, 0.4177], ["O", 0.9419, 0.019, 0.1005], ["P", 0.2315, 0.4582, 0.9534], ["O", 0.8435, 0.7044, 0.6797], ["O", 0.4271, 0.1783, 0.8439], ["Ti", 0.83, 0.4348, 0.4625], ["O", 0.7646, 0.3767, 0.8955], ["O", 0.3516, 0.8118, 0.4368]]}, "run_times": ["r²SCAN and HSE06 on the channel's crystal in our DFT code (8 atoms): 8 s on 16 vCPUs (Intel Xeon).", "melt, quench and vibrations of the glass with PET-MAD, 6 runs (112 atoms): 2,794 to 4,199 s each on 4 vCPUs (AMD EPYC).", "r²SCAN relaxation of the glass in our DFT code, 6 runs (112 atoms): 216 to 617 s each on 16 vCPUs (AMD EPYC, Intel Xeon).", "levels of the glass in our DFT code, once with HSE06 and twice with dielectric-dependent PBE0, 6 runs (112 atoms): 343 to 1,052 s each on 16 vCPUs (AMD EPYC, Intel Xeon).", "melt and quench of the insulator on the channel with PET-MAD, 10 runs (276 atoms): 837 to 1,934 s each on 16 vCPUs (AMD EPYC, Intel Xeon).", "r²SCAN relaxation of the stack in our DFT code, 10 runs (372 atoms): 273 to 814 s each on 16 vCPUs (Intel Xeon)."]}